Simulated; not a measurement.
{"formula": "AgCuCdSiTe4", "space_group": "I-4", "property": "band gap under pressure", "method": {"name": "r²SCAN+rVV10, from cells of slightly less and more volume with the shape and atoms relaxed, at 0 K", "program": "dft", "known_error": "In our tests of r²SCAN on nine mostly stiff crystals without moments, the gap's dE/d ln V was on average 1.0 eV from the measured one and its dE/dP 7 meV per GPa, though a soft crystal's error per GPa can be many times that."}, "notes": ["The slopes leave out spin–orbit coupling, which can change them.", "The remaining notes are on the crystal's structure and ground state.", "r²SCAN+rVV10 puts Cu's and Ag's filled d levels too high, so such a compound's gap is typically 0.6 to 1.1 eV too narrow, and can close.", "With spin–orbit coupling a gap in r²SCAN+rVV10 is usually too narrow, so it needn't be nearer the real one than the gap without."], "values": {"gap_slope_with_pressure_meV_per_GPa": 60.0, "gap_slope_with_log_volume_eV": -3.13, "least_direct_gap_slope_with_log_volume_eV": -3.13, "hydrostatic_bulk_modulus_GPa": 52.2}, "structure": {"cell": {"a": 6.231, "c": 12.028}, "sites": [["Ag", "2a", 0, 0, 0], ["Cu", "2b", 0, 0, 0.5], ["Cd", "2c", 0, 0.5, 0.25], ["Si", "2d", 0, 0.5, 0.75], ["Te", "8g", 0.2151, 0.2581, 0.6214]], "relaxed_in": "r²SCAN+rVV10", "starting_structure": "a calculated one from the Open Quantum Materials Database"}, "ground_state": {"method": "r²SCAN+rVV10", "program": "dft", "energy_above_hull_meV_per_atom": 9, "band_gap_eV": 0.65, "band_gap_with_spin_orbit_eV": 0.47, "magnetic_order": "none"}, "notes_on_the_results": {"notes": ["With 2% less and more volume (steps of 0.02 in ln V), and the shape and atoms relaxed, the pressure changes by +1.10 and −0.99 GPa, which is a bulk modulus of 52.2 GPa. Each 1% of volume changes a by 0.31% and c by 0.38%.", "The r²SCAN+rVV10 gap changes by +63 meV when squeezed and by −62 meV when stretched, so dE/d ln V is −3.13 eV and dE/dP is 60.0 meV per GPa.", "The gap stays direct, so the least direct gap has nearly the same slope."]}, "run_times": {"this_property": ["r²SCAN+rVV10 relaxation in a fixed cell, 5 runs (8 atoms, 200 k-points): from 30 s to 54 s (both of those: 3 steps) on 16 vCPUs, summing to 3.5 min.", "r²SCAN+rVV10 single point with band energies, 3 runs (8 atoms, 5×5×5 k-mesh, bands at 37 k-points): 31 s each on 4 vCPUs (AMD EPYC), summing to 93 s.", "Together these used 62 vCPU-minutes."]}}